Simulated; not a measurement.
{"formula": "TaNb2Pt3", "space_group": "Pmma", "property": "plasma frequency and Fermi velocity", "method": {"name": "r²SCAN", "program": "The DFT code and BoltzTraP2 26.3.1", "known_error": "In our tests on 28 metals, its plasma frequencies missed the measured ones by 13% in the median and were mostly too high, most of all in the magnets Fe and FeSn, at 1.7 and 2.6 times the measured."}, "notes": ["BoltzTraP2 interpolated the bands from 1280 irreducible k-points. The sums over the Fermi surface are at 300 K, without spin–orbit coupling. The plasma frequency is Drude's, unscreened. All electrons are taken to have one mean free path λ, which isn't calculated. Correlations that make electrons heavier are left out."], "structure": {"cell": {"a": 13.905, "b": 2.797, "c": 4.987}, "sites": [["Ta", "2e", 0.25, 0, 0.0046], ["Nb", "4i", 0.0814, 0, 0.3455], ["Pt", "2f", 0.25, 0.5, 0.5027], ["Pt", "4j", 0.0847, 0.5, 0.8452]], "relaxed_in": "r²SCAN", "starting_structure": "a calculated one from the Open Quantum Materials Database"}, "values": {"plasma_frequency_eV": 4.77, "rms_fermi_velocity_1e5_m_per_s": 5.61, "resistivity_times_mean_free_path_1e-16_ohm_m2": 13.1, "lowest_plasma_frequency_eV": 3.06, "highest_plasma_frequency_eV": 6.49, "resistivity_times_mean_free_path_along_best_axis_1e-16_ohm_m2": 7.94, "resistivity_times_mean_free_path_along_worst_axis_1e-16_ohm_m2": 26.4}, "ground_state": {"method": "r²SCAN", "program": "dft", "energy_above_hull_meV_per_atom": 0, "magnetic_order": "none"}, "notes_on_the_results": {"notes": ["The plasma frequency is 6.49 eV along b, 4.09 along c and 3.06 along a, with a root mean square of 4.77. On their own k-mesh, these sums have 0.45 states per eV and atom at the Fermi level.", "The resistivity times λ is 7.94 × 10⁻¹⁶ Ω m² along b, 15.3 along c and 26.4 along a, with a harmonic mean of 13.1."]}, "run_times": {"this_property": ["r²SCAN single point with band energies, 8 runs (12 atoms, 224 k-points): from 16 s (bands at 198 k-points) to 40 s (bands at 90 k-points) on 16 vCPUs, summing to 3.2 min.", "BoltzTraP2, band interpolation and Boltzmann transport, 4 runs (12 atoms, 14 bands): from 5 s (90 irreducible k-points) to 16 s (1,280 irreducible k-points) on 4 vCPUs (AMD EPYC), summing to 34 s.", "Together these used 53 vCPU-minutes."]}}